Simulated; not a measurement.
{"formula": "La3NTeSe", "space_group": "P2_1/m", "property": "electric field gradients and quadrupole couplings", "method": {"name": "r²SCAN+rVV10", "program": "dft", "known_error": "In our tests on 74 crystals, 83 quadrupole couplings of various elements lay typically 10% from the measured ones, and within 25% four times in five, though small ones can be far off."}, "notes": ["The gradients are for atoms at rest. Vzz is the tensor's principal value of largest size. A coupling is the size of eQVzz/h, for the isotope's tabulated quadrupole moment Q (Stone, IAEA, INDC(NDS)-0833, 2021). A site's number counts its element's sites in the structure's order.", "Spin–orbit coupling is left out, which can move the gradients at and beside Te. In our tests it moved some heavy elements' by next to nothing, and Bi's in Bi₂Se₃ by over half."], "caution": "Some of these results are doubtful; see the notes after them.", "values": {"sites": {"La1": {"Vzz_1e21_V_per_m2": 11.0, "asymmetry": 0.0, "isotope": "139La", "quadrupole_coupling_size_MHz": 54.9, "highest_NQR_line_MHz": 11.8}, "La2": {"Vzz_1e21_V_per_m2": 12.0, "asymmetry": 0.95, "isotope": "139La", "quadrupole_coupling_size_MHz": 59.8, "highest_NQR_line_MHz": 11.6}, "La3": {"Vzz_1e21_V_per_m2": -12.1, "asymmetry": 0.25, "isotope": "139La", "quadrupole_coupling_size_MHz": 60.5, "highest_NQR_line_MHz": 12.9}, "N": {"Vzz_1e21_V_per_m2": -1.05, "asymmetry": 0.1, "Vzz_axis": "at 14° to its shortest bond (to La)", "isotope": "14N", "quadrupole_coupling_size_MHz": 0.518, "highest_NQR_line_MHz": 0.402}, "Te": {"Vzz_1e21_V_per_m2": 5.69, "asymmetry": 0.23}, "Se": {"Vzz_1e21_V_per_m2": -3.12, "asymmetry": 0.54}}}, "structure": {"cell": {"a": 9.161, "b": 4.233, "c": 9.539, "beta": 99.8}, "sites": [["La", "2e", 0.0778, 0.25, 0.35], ["La", "2e", 0.3367, 0.25, 0.9893], ["La", "2e", 0.6139, 0.25, 0.3397], ["N", "2e", 0.5851, 0.25, 0.1007], ["Te", "2e", 0.671, 0.25, 0.7107], ["Se", "2e", 0.1544, 0.25, 0.67]], "relaxed_in": "r²SCAN+rVV10", "starting_structure": "a calculated one from the Alexandria database"}, "ground_state": {"method": "r²SCAN+rVV10", "program": "dft", "energy_above_hull_meV_per_atom": 76, "magnetic_order": "none"}, "notes_on_the_results": {"notes": ["By Löwdin's projections, N's p orbital along the axis of Vzz holds 1.36 electrons, and the two across it 1.35 each on average. These counts move charge from anions to cations, so they compare only between sites with like neighbours, and to about 0.03 electron. In our tests an imbalance of under 0.2 electron followed the gradient poorly.", "At La1, La2, La3, Te and Se, a coarser mesh of k-points may change the gradient by up to a quarter, or by 0.04 × 10²¹ V/m² where it is small.", "Where the asymmetry is near 1, Vzz's sign and axis say little."]}, "run_times": {"this_property": ["r²SCAN+rVV10 single point with electric field gradients, 2 runs (12 atoms): 20 s (240 k-points) and 32 s (528 k-points) on 16 vCPUs (AMD EPYC).", "r²SCAN+rVV10 single point (12 atoms, 240 k-points): 53 s on 16 vCPUs (Intel Xeon).", "Together these used 28 vCPU-minutes."]}}